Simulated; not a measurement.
{"series": "Substitutional Pt at the perfect screw dislocation (glide set) in diamond-cubic elements", "what_changes": "the host", "about": "These values are gathered from the members' own records, and the series may have further members that aren't given here. A pair of members is compared in the methods that have both. The methods disagree on it if two put it in opposite orders, each by more than any stated margin, and it's otherwise too close to tell if one is within that margin. Signs are counted likewise. A percentage is null where the mean size is within the margin. Agreement between methods doesn't show that they're right.", "quantities": [{"quantity": "the binding energy at the best place found, with the Fermi level at mid-gap unless a note says otherwise, in eV (positive for attraction)", "methods_and_checks": ["Plane-wave PAW DFT, on periodic arrays of dislocations 1 to 4 nm apart. r²SCAN relaxed the structures, and the other methods are single points. This kind of calculation missed its small check against measurements. In Si, r²SCAN binds neutral O 44% and neutral B 90% more strongly than measured, and neutral Au 53% more weakly, though measurements average over sites. A weaker check of sites, mostly against images of nitride alloys, passed with 9 of 10: in eight cases in GaN, AlN and diamond (four from one experiment) r²SCAN puts the solute on the observed side of the core, as its size alone would, and in GaN it picks the dislocation that gathers more Al, but not the one that gathers more Mg. Binding energies in other hosts, and the charge levels, are unchecked."], "members": [{"member": "Si", "r²SCAN": 1.51, "HSE06": 1.65, "dielectric-dependent r²SCAN hybrid": 1.58}, {"member": "Ge", "note": "Its Fermi level is 48% of the way up the gap. In r²SCAN the clean cell would itself take up charge at that Fermi level, so the neutral line isn't the true reference there. Its record lists other doubts.", "r²SCAN": 1.24, "HSE06": 1.38, "dielectric-dependent r²SCAN hybrid": 1.29}], "agreement": {"margin": 0.03, "all methods": {"on_each_member's_sign": {"agree": 2, "disagree": 0}, "on_each_pair's_order": {"agree": 1, "disagree": 0}}, "HSE06 against r²SCAN": {"on_each_member's_sign": {"agree": 2, "disagree": 0}, "on_each_pair's_order": {"agree": 1, "disagree": 0}, "mean_difference": 0.14, "mean_absolute_difference_as_percent_of_the_mean_size": 10.2, "mean_absolute_difference_in_changes_between_members_as_percent_of_their_mean_size": 0.0}, "dielectric-dependent r²SCAN hybrid against r²SCAN": {"on_each_member's_sign": {"agree": 2, "disagree": 0}, "on_each_pair's_order": {"agree": 1, "disagree": 0}, "mean_difference": 0.06, "mean_absolute_difference_as_percent_of_the_mean_size": 4.4, "mean_absolute_difference_in_changes_between_members_as_percent_of_their_mean_size": 7.4}}}]}